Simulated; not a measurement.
{"formula": "V12MnSi3", "space_group": "Pmmm", "property": "orbital make-up of the electronic states", "method": {"name": "r²SCAN, with Löwdin's projections of the states", "program": "our DFT code", "known_error": "In our tests on 61 crystals, our DFT code and VASP agreed within 0.05 eV on a centre and 1 point on a share nine times in ten, but another choice of orbitals often changes a share by 10 to 60% of itself, and typically moves a centre by 0.1 eV, or by 0.3 for an early metal's d and 0.7 for a metal's p."}, "notes": ["Our DFT code projects the states on free atoms' orbitals, made orthogonal by Löwdin's method, and our own script averages over energy, so counts and shares are approximate.", "A shell's centre is the mean energy of the middle 80% of its filled states, over all its element's atoms, and its marks are the means around their 10% and 90% points. Its count includes its share of the bonds, so a formally empty shell has one too.", "Energies are from the Fermi level, and states are counted down to −12 eV, or −17 for V 3d and Si 3p. A shell may have gaps between its marks, so its centre is a mean and needn't be a level. Weight in a distant band can pull a mark far out, and the centre too.", "Densities of states are of both spins, and are converged to about 5%, except beside narrow peaks and in dips. Those at the Fermi level are averaged over about 0.1 eV, so beside a steep edge they take in its tail.", "The rest of the states lies in shells that aren't named, such as most elements' outer s, or in no orbital, as between the atoms. Most metals' empty p shells aren't projected on, so their neighbours' counts and shares take in part of that weight.", "The remaining notes are on the crystal's structure and ground state.", "r²SCAN can give a metal moments that are too large, or that the real one lacks, and can choose the wrong order."], "values": {"filled_shells": {"V 3d": {"electrons_per_atom": 4.0, "centre_eV": -1.64, "lower_mark_eV": -3.8, "upper_mark_eV": -0.3}, "Mn 3d": {"electrons_per_atom": 5.8, "centre_eV": -2.22, "lower_mark_eV": -3.4, "upper_mark_eV": -0.8}, "Si 3p": {"electrons_per_atom": 3.2, "centre_eV": -3.63, "lower_mark_eV": -5.3, "upper_mark_eV": -1.6}}, "states_at_the_fermi_level_per_eV_per_atom": 0.86, "mean_states_per_eV_per_atom_in_ranges_from_the_fermi_level": {"−1.5 to 0 eV": 1.2, "−0.3 to 0 eV": 1.09, "0 to 0.3 eV": 0.78, "0 to 1.5 eV": 0.74}, "shares_at_the_fermi_level_percent": {"V 3d": 84, "Mn 3d": 4, "Si 3p": 3, "the rest": 10}, "states_at_the_fermi_level_per_eV_per_atom_of_its_element": {"V 3d": 0.96, "Mn 3d": 0.49, "Si 3p": 0.12}}, "structure": {"cell": {"a": 4.675, "b": 4.669, "c": 9.362}, "sites": [["V", "2m", 0, 0.2524, 0], ["V", "2n", 0, 0.2471, 0.5], ["V", "2s", 0.5, 0, 0.1202], ["V", "2s", 0.5, 0, 0.3711], ["V", "4x", 0.2541, 0.5, 0.2485], ["Mn", "1f", 0.5, 0.5, 0], ["Si", "1h", 0.5, 0.5, 0.5], ["Si", "2q", 0, 0, 0.2512]], "relaxed_in": "r²SCAN", "starting_structure": "a calculated one from the Alexandria database"}, "ground_state": {"method": "r²SCAN", "program": "our DFT code", "energy_above_hull_meV_per_atom": 14, "magnetic_order": "ferrimagnetic"}, "notes_on_the_results": {"notes": ["Within 1.5 eV of the Fermi level the density of states, per eV and atom and averaged over about 0.1 eV, is highest (1.34) at the lower end of that range. Within 1.5 eV of the Fermi level it is lowest (0.62) at +0.85 eV."]}, "run_times": {"this_property": ["Our DFT code, r²SCAN single point with density of states (16 atoms, 256 k-points, 1,372-point k-mesh for the density of states, spin-polarised): 2.2 min on 16 vCPUs (AMD EPYC)."]}}